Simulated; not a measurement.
{"formula": "Zr3O3N2", "space_group": "Cm", "property": "lattice thermal conductivity", "of": {"temperature_K": 300}, "method": {"name": "the phonons' Boltzmann equation with three-phonon, four-phonon and isotope scattering, and wave-like tunnelling between branches, on forces from r²SCAN", "program": "The DFT code, phono3py 4.13 and FourPhonon 1.3, with our own scripts for the force constants", "known_error": "In our test of r²SCAN near 300 K on 44 crystals that are bonded in three dimensions, it lay typically 13% above single crystals' measured values and 50% above polycrystals', and one in ten was off by a factor of 2."}, "notes": ["The crystal is taken as perfectly ordered, and any mixing of its elements on one kind of site, as in a solid solution, would usually lower the conductivity, and greatly if their masses differ widely.", "The conductivity is a mean over directions, for the perfect lattice as it is at 0 K, whether or not that survives to this temperature.", "The force constants were fitted to the forces in 142 randomly displaced supercells, with Born charges found by perturbation theory with r²SCAN.", "The strongest bonds set the cubic forces' share, which says little of a loosely held atom.", "The carriers' medians are weighted by the heat that each mode carries, and that of the free path needn't be the product of the other two. These medians follow whichever modes still carry the heat, so more scattering can raise them.", "Branches are counted from the lowest at each wavevector.", "The phonons' mesh has 550 wavevectors, and a listed mode's share of the heat is that of all its equivalent wavevectors together. The modes nearest Γ also stand for the longer waves that the mesh misses, so their shares, and those of the lowest frequencies, depend on the mesh.", "Tunnelling between branches is in the conductivity, and is left out of the shares of the heat and of the medians.", "The grains' walls are taken to scatter every phonon. The values by axis within one grain have the bulk crystal's tunnelling.", "An element's sites are numbered in the order in which the structure lists them.", "Wavevectors q are in the reciprocal axes of the conventional cell.", "The remaining notes are on the crystal's structure and ground state.", "The gap in r²SCAN is typically 20 to 30% too narrow, by our tests."], "values": {"conductivity_W_per_m_K": 13, "conductivity_by_axis_W_per_m_K": {"a": 11, "b": 14, "c": 15}, "isotopically_pure_conductivity_W_per_m_K": 14, "conductivity_in_100_nm_grains_W_per_m_K": 7.2, "conductivity_by_axis_within_one_100_nm_grain_W_per_m_K": {"a": 5.6, "b": 8.1, "c": 7.8}, "frequency_below_which_heat_is_carried_in_100_nm_grains_cm-1": {"50%": 97, "90%": 250}, "percent_of_heat_by_the_lowest_three_branches_in_100_nm_grains": 59, "lattice_thermal_diffusivity_mm2_per_s": 6.2, "isochoric_heat_capacity_MJ_per_m3_K": 2.18, "heat_carriers": {"median_free_path_nm": 93, "median_speed_km_per_s": 3.7, "median_lifetime_ps": 21, "percent_of_heat_capacity_that_carries_half_the_heat": 0.8}, "frequency_below_which_heat_is_carried_cm-1": {"50%": 69, "90%": 202}, "percent_of_heat_by_frequency_cm-1": {"0 to 50": 33, "50 to 100": 39, "100 to 150": 14, "150 to 200": 4, "200 to 250": 5, "250 to 300": 2, "over 300": 3}, "percent_of_heat_by_branch": {"1": 32, "2": 26, "3": 18, "4": 5, "5": 4, "6": 1, "7 to 48": 15}, "modes_that_carry_the_most_heat": [{"branch": 2, "at": "q = (0, 0, 1/5)", "equivalent_wavevectors": 2, "frequency_cm-1": 28, "speed_km_per_s": 4.5, "lifetime_ps": 220, "percent_of_heat": 3.7}, {"branch": 2, "at": "q = (0, 1/11, 0)", "equivalent_wavevectors": 2, "frequency_cm-1": 34, "speed_km_per_s": 4.3, "lifetime_ps": 140, "percent_of_heat": 2.8}, {"branch": 1, "at": "q = (0, 1/11, 0)", "equivalent_wavevectors": 2, "frequency_cm-1": 16, "speed_km_per_s": 2.6, "lifetime_ps": 350, "percent_of_heat": 2.5}, {"branch": 1, "at": "q = (1/5, 0, 0)", "equivalent_wavevectors": 2, "frequency_cm-1": 16, "speed_km_per_s": 2.4, "lifetime_ps": 440, "percent_of_heat": 2.2}, {"branch": 3, "at": "q = (1/5, 0, 0)", "equivalent_wavevectors": 2, "frequency_cm-1": 49, "speed_km_per_s": 7.8, "lifetime_ps": 42, "percent_of_heat": 2.2}, {"branch": 1, "at": "q = (1/5, 0, 1/5)", "equivalent_wavevectors": 2, "frequency_cm-1": 32, "speed_km_per_s": 4.1, "lifetime_ps": 160, "percent_of_heat": 1.9}, {"branch": 3, "at": "q = (0, 1/11, 1/5)", "equivalent_wavevectors": 4, "frequency_cm-1": 75, "speed_km_per_s": 7.3, "lifetime_ps": 21, "percent_of_heat": 1.9}, {"branch": 1, "at": "q = (1/5, 0, −1/5)", "equivalent_wavevectors": 2, "frequency_cm-1": 32, "speed_km_per_s": 4.1, "lifetime_ps": 140, "percent_of_heat": 1.8}], "heat_capacity_weighted_anharmonic_linewidth_percent_of_frequency": 1.7, "cubic_forces_at_classical_thermal_displacements_percent_of_harmonic": 13, "four_phonon_percent_of_heat_carrying_phonons_scattering": 6, "tunnelling_percent_of_conductivity": 4}, "structure": {"cell": {"a": 10.599, "b": 4.053, "c": 10.655, "beta": 90.39}, "sites": [["Zr", "2a", 0, 0, 0], ["Zr", "2a", 0.0025, 0, 0.3707], ["Zr", "2a", 0.0473, 0, 0.6823], ["Zr", "2a", 0.665, 0, 0.1903], ["Zr", "2a", 0.7147, 0, 0.4939], ["Zr", "2a", 0.7173, 0, 0.8711], ["O", "2a", 0.5504, 0, 0.0058], ["O", "2a", 0.6104, 0, 0.6866], ["O", "2a", 0.8093, 0, 0.046], ["O", "2a", 0.8124, 0, 0.3187], ["O", "2a", 0.8975, 0, 0.8155], ["O", "2a", 0.9018, 0, 0.5503], ["N", "2a", 0.0934, 0, 0.1785], ["N", "2a", 0.1531, 0, 0.8607], ["N", "2a", 0.1578, 0, 0.516], ["N", "2a", 0.5596, 0, 0.3595]], "relaxed_in": "r²SCAN", "starting_structure": "a calculated one from the Materials Project"}, "ground_state": {"method": "r²SCAN", "program": "dft", "energy_above_hull_meV_per_atom": 3, "magnetic_order": "none"}, "notes_on_the_results": {"notes": ["The conductivity would be 7% higher without four-phonon scattering, and unchanged in the relaxation-time approximation.", "Our own correction for the longest sound waves, which phono3py's mesh samples poorly, gives 14% of the conductivity.", "Tunnelling isn't calculated again for the mean values without four-phonon scattering, with one isotope of each element and in grains, but is held at 0.47 W/(m K).", "By the fitted force constants, the lowest optical mode at Γ is 115 cm⁻¹, moving the atoms mostly along b, with 77% of its kinetic energy on Zr (28% on Zr6 and 19% on Zr2) and 19% on O; and the lowest mode of the waves that double the cell, at the zone-boundary point q = (1, 0, 0), is 53 cm⁻¹, moving the atoms mostly along b, with 85% of its kinetic energy on Zr (15% on Zr3 and 14% on Zr4).", "A separate calculation of its harmonic spectrum, by frozen waves, found no imaginary mode at its own wavevectors."]}, "run_times": {"this_property": ["Drawing of randomly displaced supercells: 3 s on 4 vCPUs (Intel Xeon).", "r²SCAN single point, 24 runs: from 13 s (48 atoms, 3 k-points) to 25 s (48 atoms, 2×2×2 k-mesh) on 4 vCPUs (AMD EPYC), summing to 8.6 min.", "r²SCAN single point, 122 runs: from 8 s (80 atoms, 3 k-points) to 27 s (80 atoms, 12 k-points) on 16 vCPUs (AMD EPYC), summing to 28 min.", "r²SCAN DFPT permittivity and Born charges with their ground state (16 atoms, 48 k-points, further k-points of its own for the field's response): 18 s on 16 vCPUs (AMD EPYC).", "phono3py and FourPhonon, phonon Boltzmann transport with three-phonon scattering and randomly sampled four-phonon processes, after a fit of force constants to given forces (16 atoms, 550 three-phonon q-points): 8.7 min on 16 vCPUs (Intel Xeon).", "Together these used 10 vCPU-hours."]}}